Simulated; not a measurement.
{"formula": "Na3Bi3US8", "space_group": "R-3m", "property": "electric field gradients and quadrupole couplings", "method": {"name": "r²SCAN+rVV10", "program": "dft", "known_error": "In our tests on 74 crystals, none a known magnet or with a U, 83 quadrupole couplings lay typically 10% from the measured ones, but small ones can be far off, and in four salts with nearly degenerate d orbitals Fe's Mössbauer splittings were mostly 1.6 to 3 times too large."}, "notes": ["The gradients are for atoms at rest. Vzz is the tensor's principal value of largest size. A coupling is the size of eQVzz/h, for the isotope's tabulated quadrupole moment Q (Stone, IAEA, INDC(NDS)-0833, 2021, and for Bi arXiv:2503.19488). A site's number counts its element's sites in the structure's order. The gradients are calculated with harder PAW data than usual, which can change the gradients at elements other than Bi by about a tenth.", "Spin–orbit coupling is left out, which can move the gradients at and beside Bi and U. In our tests it moved some heavy elements' by next to nothing, and Bi's in Bi₂Se₃ by over half.", "The remaining notes are on the crystal's structure and ground state.", "A partly filled 5f shell has several states in r²SCAN, and a calculation can end in one that is up to 0.1 eV per atom above the lowest, with another gap and another ranking of the magnetic orders.", "The ground state's moments on uranium are the spins alone, without the orbital moments that spin–orbit coupling brings. The real moments on uranium, and their order, may be quite different, or they may vanish.", "r²SCAN puts the filled 5f levels of uranium too high and the empty ones too low, so the real gap may be much wider than r²SCAN's.", "The ground state's band edges weren't searched for again with spin–orbit coupling, so its gap with that may be too wide. The ground state's two gaps alone don't show whether spin–orbit coupling has inverted the bands.", "With spin–orbit coupling a gap in r²SCAN+rVV10 is usually too narrow, unless the bands are inverted, so it needn't be nearer the real one than the gap without.", "r²SCAN+rVV10 can choose the wrong magnetic order, or give one to a crystal that really has none."], "caution": "Some of these results are doubtful; see the notes after them.", "values": {"sites": {"Na": {"Vzz_1e21_V_per_m2": 0.116, "asymmetry": 0.6, "isotope": "23Na", "quadrupole_coupling_size_MHz": 0.291, "highest_NQR_line_MHz": 0.154}, "Bi": {"Vzz_1e21_V_per_m2": -5.96, "asymmetry": 0.62, "isotope": "209Bi", "quadrupole_coupling_size_MHz": 60.8, "highest_NQR_line_MHz": 9.81}, "U": {"Vzz_1e21_V_per_m2": null}, "S1": {"Vzz_1e21_V_per_m2": -0.38, "asymmetry": 0.23, "isotope": "33S", "quadrupole_coupling_size_MHz": 0.643, "highest_NQR_line_MHz": 0.324}, "S2": {"Vzz_1e21_V_per_m2": -6.98, "asymmetry": 0.04, "isotope": "33S", "quadrupole_coupling_size_MHz": 11.7, "highest_NQR_line_MHz": 5.86}}}, "structure": {"cell": {"a": 8.075, "c": 19.939}, "sites": [["Na", "9d", 0.5, 0, 0.5], ["Bi", "9e", 0.5, 0, 0], ["U", "3a", 0, 0, 0], ["S", "6c", 0, 0, 0.2528], ["S", "18h", 0.1608, 0.8392, 0.0766]], "relaxed_in": "r²SCAN+rVV10", "starting_structure": "a calculated one from the Alexandria database"}, "ground_state": {"method": "r²SCAN+rVV10", "program": "dft", "energy_above_hull_meV_per_atom": 22, "magnetic_order": "antiferromagnetic"}, "notes_on_the_results": {"notes": ["In 10²¹ V/m², Vzz comes out as −8.37 (asymmetry 0.92) at U. That isn't given as a value, since the f shell may be partly filled, and this calculation can't be relied on for which of its orbitals are filled.", "By Löwdin's projections, Bi's p orbital along the axis of Vzz holds 0.72 electrons, and the two across it 0.69 each on average. These counts move charge from anions to cations, so they compare only between sites with like neighbours, and to about 0.03 electron. In our tests an imbalance of under 0.2 electron followed the gradient poorly.", "The gradients are those of the magnetic state, whose order, uneven filling of the orbitals or slight distortion can give a site a gradient or an asymmetry that the structure's symmetry forbids. Where it makes a site's atoms differ, the largest is given. Vzz runs from −5.96 to −3.54 at Bi and from +0.09 to +0.12 at Na. An NQR line leaves out the hyperfine field of that order, which would split it.", "Where the asymmetry is near 1, Vzz's sign and axis say little.", "The remaining notes are on the crystal's structure and ground state.", "In its magnetic order, a distortion strains the crystal by up to 0.3%, which is averaged out in the structure that is given."]}, "run_times": {"this_property": ["r²SCAN+rVV10 single point with electric field gradients (30 atoms, 60 k-points, spin-polarised, 800 eV cutoff): 6.8 min on 32 vCPUs (Intel Xeon).", "r²SCAN+rVV10 single point (30 atoms, 60 k-points, spin-polarised): 84 s on 16 vCPUs (AMD EPYC).", "Together these used 4.0 vCPU-hours."]}}